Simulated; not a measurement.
{"formula": "Sr5ZrTi4O15", "space_group": "R-3m", "property": "elastic stiffness", "method": {"name": "r²SCAN, from the stresses under small strains with the atoms relaxed, at 0 K", "program": "dft", "known_error": "In our tests of r²SCAN on semiconductors and insulators without moments, the bulk modulus was typically 6% from the measured one (167 crystals), and the shear modulus 4%, mostly too high (57)."}, "notes": ["The remaining notes are on the crystal's structure and ground state.", "The gap in r²SCAN is typically 20 to 30% too narrow, by our tests."], "caution": "Some of these results are doubtful; see the notes after them.", "values": {"bulk_modulus_GPa": null, "shear_modulus_GPa": null, "young_modulus_GPa": null, "poisson_ratio": null, "elastically_stable": null, "elastic_constants_GPa": null, "density_g_per_cm3": 5.16}, "structure": {"cell": {"a": 5.588, "c": 34.314}, "sites": [["Sr", "3a", 0, 0, 0], ["Sr", "6c", 0, 0, 0.2027], ["Sr", "6c", 0, 0, 0.3979], ["Zr", "3b", 0, 0, 0.5], ["Ti", "6c", 0, 0, 0.0983], ["Ti", "6c", 0, 0, 0.3004], ["O", "9e", 0.5, 0, 0], ["O", "18h", 0.1617, 0.8383, 0.1312], ["O", "18h", 0.1658, 0.8342, 0.7321]], "relaxed_in": "r²SCAN", "starting_structure": "a calculated one from the Materials Project"}, "ground_state": {"method": "r²SCAN", "program": "dft", "energy_above_hull_meV_per_atom": 15, "magnetic_order": "none"}, "notes_on_the_results": {"notes": ["A strain of about 1% moves atoms by up to 0.26 Å, too far for the stresses to be taken as linear in it, so there are no reliable elastic constants. The crystal is very soft along that motion, or unstable. Atoms of the site O2, counting that element's sites in the structure's order, move furthest, one of them roughly along [1−2−1], under the strain ε₁ = −0.3%, ε₂ = −0.7%, ε₆ = −0.9% (x along a and y in the plane of a and b).", "A linear fit to the stresses all the same gives, in GPa, C₁₁ = 322, C₁₂ = 105, C₁₃ = 112, C₃₃ = 330, C₄₄ = 118, C₁₄ = −2.4 (atoms relaxed under strains of about 1%, x along a and y in the plane of a and b). Hill's mean of those gives a bulk modulus of 181 GPa and a shear modulus of 112 GPa. These numbers may be far off, and don't count as results.", "The remaining notes are on the crystal's structure and ground state.", "Only estimates put some other structures of this formula higher, so one may still be lower. They rest partly on a stored DFT result in the DFT code's r²SCAN+rVV10, shifted by a fit to the scale of the DFT code's r²SCAN, and partly on a structure that a learned potential relaxed, and DFT didn't."]}, "run_times": {"this_property": ["r²SCAN relaxation in a fixed cell for the elastic constants, 4 runs (25 atoms, 64 k-points): from 25 s (8 steps) to 40 s (11 steps) on 16 vCPUs (AMD EPYC), summing to 2.2 min."]}}